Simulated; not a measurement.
{"formula": "ZnSnAsP", "space_group": "Cc", "property": "relaxed structure and formation energy", "method": {"name": "r²SCAN", "program": "dft", "known_error": "On compounds other than oxides and halides in our tests, it missed measured formation enthalpies by 0.06 eV per atom and volumes by 1.6% on average. Its competing phases and elements may have used any of our builds. Put on one zero, their energies agreed within 0.13 meV per atom in nine of ten, but about one magnetic run in fifty ended in another state."}, "notes": ["A learned potential took the relaxation's first steps, and DFT finished it. No distortion of lower symmetry was looked for, except any that an order of spins or orbitals brings, so the crystal may be unstable against one.", "The values with spin–orbit coupling rest on a further run, with no atom moved. All the others leave it out.", "The hull is built from a list of measured and predicted phases of these elements, in the same method. Most of those were relaxed by a learned potential and then loosely by DFT, which in a few left the potential's cell as it was.", "Our list of phases has no other structure of this formula, so none was compared."], "values": {"formation_energy_eV_per_atom": -0.265, "energy_above_hull_meV_per_atom": 2, "cohesive_energy_eV_per_atom": 3.01, "band_gap_eV": 0.76, "gap_is_direct": true, "least_direct_gap_eV": 0.76, "density_g_per_cm3": 5.04, "volume_Å3_per_atom": 23.89, "magnetic_order": "none", "formation_energy_with_spin_orbit_eV_per_atom": -0.264, "band_gap_with_spin_orbit_eV": 0.71, "least_direct_gap_with_spin_orbit_eV": 0.71, "dimensions_of_bonding": 3, "is_polar": true, "nearest_neighbours_Å": {"Zn–P": 2.37, "Zn–As": 2.47, "Sn–P": 2.53}, "neighbours": {"Zn": "2 P at 2.37 and 2.38 Å and 2 As at 2.47 Å [ZnP₂As₂ tetrahedron, angles 107 to 115°]", "Sn": "2 P at 2.53 Å and 2 As at 2.61 Å [SnP₂As₂ tetrahedron]", "As": "2 Zn at 2.47 Å and 2 Sn at 2.61 Å", "P": "2 Zn at 2.37 and 2.38 Å and 2 Sn at 2.53 Å"}, "shortest_distances_of_other_pairs_Å": {"Zn–Sn": 3.96, "Zn–Zn": 4.0}, "lowest_mixture_of_other_formulas": [{"formula": "ZnSnAs2", "space_group": "I-42d", "share_of_atoms": 0.5, "formation_energy_eV_per_atom": -0.261, "structure_is_from": "the Materials Project"}, {"formula": "ZnSnP2", "space_group": "I-42d", "share_of_atoms": 0.5, "formation_energy_eV_per_atom": -0.275, "structure_is_from": "the Materials Project"}], "energy_above_that_mixture_meV_per_atom": 2}, "structure": {"cell": {"a": 8.142, "b": 8.142, "c": 7.057, "beta": 125.21}, "sites": [["Zn", "4a", 0, 0.1351, 0], ["Sn", "4a", 0.0123, 0.3784, 0.5003], ["As", "4a", 0.1202, 0.1117, 0.7502], ["P", "4a", 0.1429, 0.3656, 0.2503]], "relaxed_in": "r²SCAN", "before_relaxation": {"source": "a calculated one from the Open Quantum Materials Database", "space_group": "Cc", "cell": {"a": 8.22, "b": 8.222, "c": 7.126, "beta": 125.21}, "sites": [["Zn", "4a", 0, 0.1337, 0], ["Sn", "4a", 0.0137, 0.3804, 0.5], ["As", "4a", 0.1206, 0.1131, 0.75], ["P", "4a", 0.1436, 0.3641, 0.25]]}}, "notes_on_the_results": {"notes": ["Through its 2 As and 2 P, Zn shares corners with 4 Zn (Zn–P/As–Zn 115°) and 8 Sn. Through its 2 As and 2 P, Sn shares corners with 8 Zn and 4 Sn (Sn–P/As–Sn 104 to 106°).", "The formation energy is relative to hcp Zn, grey Sn, black As (not its usual form) and black P (measured enthalpies usually start from red P or else from white P, which lies higher).", "No moments survive from a start with parallel spins.", "The band gap is direct, at Γ.", "At its size, the gap in r²SCAN is typically 20 to 40% too narrow, by our tests, and can be under half the real one."]}, "run_times": {"relaxation_and_ground_state": ["The learned potential PET-MAD, first guess at the structure, which DFT may not use (8 atoms): 11 s on 4 vCPUs (AMD EPYC).", "r²SCAN single point, 4 runs (8 atoms): from 10 s (60 k-points, spin-polarised) to 13 s (256 k-points) on 4 vCPUs (AMD EPYC), summing to 44 s.", "r²SCAN relaxation (8 atoms, 100 k-points, 5 steps): 10 s on 16 vCPUs (AMD EPYC).", "r²SCAN single point with band energies (8 atoms, 128 k-points, bands at 172 k-points): 13 s on 16 vCPUs (AMD EPYC).", "r²SCAN single point with band energies (8 atoms, 128 k-points, bands at 5 k-points): 13 s on 4 vCPUs (AMD EPYC).", "r²SCAN+SOC single point with band energies (8 atoms, 75 k-points, bands at 10 k-points): 9 s on 16 vCPUs (AMD EPYC).", "Together these used 13 vCPU-minutes."]}}